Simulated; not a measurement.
{"formula": "K2OsCOBr5", "space_group": "Pnma", "property": "refractive index and optical absorption", "method": {"name": "r²SCAN+rVV10 by independent particles, moved to HSE06's gap, without excitons, local fields, phonons or spin–orbit coupling", "program": "dft", "known_error": "We have no test on magnets, and in our tests on 54 other crystals with direct gaps over 1.2 eV, it missed the refractive index measured below the gap by 3% on average."}, "notes": ["Spin–orbit coupling, which is left out, may change the gap and this spectrum.", "The onsets share the error of HSE06's gap. In our one test on a magnet of a 4d or 5d metal HSE06's gap was about 2 eV wider than the measured one, and in 44 magnetic insulators of 3d metals it missed by 0.7 eV on average.", "Coordinates of k are in the reciprocal axes of the conventional cell.", "The remaining notes are on the crystal's structure and ground state.", "A measured crystal that otherwise matches it is reported with a distortion to a lower symmetry, which the calculated one lacks.", "Without a U, the gap in r²SCAN+rVV10 of a compound with moments on an open d shell can be several times too narrow.", "With spin–orbit coupling a gap in r²SCAN+rVV10 is usually too narrow, so it needn't be nearer the real one than the gap without.", "The magnetic orders were compared without spin–orbit coupling, which is strong on Os, and can change which is lowest.", "r²SCAN+rVV10 can choose the wrong magnetic order, or give one to a crystal that really has none."], "caution": "Some of these results are doubtful; see the notes after them.", "values": {"refractive_index_at_long_wavelengths": 1.97, "electronic_permittivity": 3.87, "refractive_index_at_589_nm": 2.35, "refractive_index_at_589_nm_by_polarisation": {"along a": 2.36, "along b": 2.42, "along c": 2.27}, "birefringence_at_long_wavelengths": 0.065, "birefringence_at_589_nm": 0.152, "abbe_number": null, "onset_of_direct_absorption_at_1_per_μm_eV": 2.06, "onset_above_band_gap_eV": 0.08, "onset_of_direct_absorption_at_10_per_μm_eV": 3.19, "direct_absorption_at_589_nm_per_μm": 5.0, "efficiency_of_an_ideal_solar_cell_0.5_μm_thick_by_direct_absorption_percent": 18.9}, "structure": {"cell": {"a": 13.989, "b": 10.606, "c": 7.234}, "sites": [["K", "8d", 0.1423, 0.001, 0.1715], ["Os", "4c", 0.1135, 0.25, 0.6854], ["C", "4c", 0.0185, 0.25, 0.513], ["O", "4c", 0.4637, 0.25, 0.1063], ["Br", "4c", 0.0041, 0.25, 0.9623], ["Br", "4c", 0.2322, 0.25, 0.4251], ["Br", "4c", 0.2586, 0.25, 0.9112], ["Br", "8d", 0.1141, 0.014, 0.6941]], "relaxed_in": "r²SCAN+rVV10", "starting_structure": "a measured one from the Crystallography Open Database"}, "ground_state": {"method": "r²SCAN+rVV10", "program": "dft", "energy_above_hull_meV_per_atom": 0, "magnetic_order": "antiferromagnetic"}, "notes_on_the_results": {"notes": ["Every transition is moved up by 1.01 eV, which makes the least direct gap 1.98 eV, as in HSE06. That is also its band gap.", "The transition across r²SCAN+rVV10's least direct gap, at the zone-boundary point k = (0, 0.5, 0.5), is forbidden or nearly so: its Kane energy 2|p|²/m is under 0.01 eV. No transition at that point up to 3.0 eV higher has a mean Kane energy of 1 eV.", "The polarisations' onsets lie close together: their spread, from where one reaches 1 per μm to where all do, is 0.05 eV.", "Up to 9 eV, the mean ε₂, smoothed by 0.1 eV, has peaks of 0.95 at 2.2 eV, 1.3 at 3.6 eV and 4.7 at 6.6 eV.", "Light of 589 nm lies above the direct gap, so the index there is the real part of a complex one, which we haven't tested and which can change fast with the wavelength. The mean index doesn't rise from 656 nm to 486, where it is 2.11 and 2.06, so it has no Abbe number.", "Sunlight (AM1.5G) offers 14.9 mA/cm² above the band gap of 1.98 eV, of which a film 500 nm thick on a mirror, with no reflection at its front, absorbs 12.3. With only the radiative loss of a perfect absorber with that gap, a film's efficiency would be 18.9%. That is as uncertain as the absorption near the edge.", "The shift exceeds the gap that it corrects, so the strength of the absorption near the edge is uncertain. Where that absorption is strong, the index is uncertain too, even at long wavelengths. In a magnet one shift for all transitions is crude, and those within an ion's own shell, which colour many such crystals, are missing. If p, d or f levels of Os form a band edge, spin–orbit coupling mixes them, which can brighten a weak or forbidden transition, though not one that parity forbids.", "The remaining notes are on the crystal's structure and ground state.", "The crystal's relaxation began in space group Pna2_1 with 40 atoms in the primitive cell, and ended within 0.03 Å of the higher symmetry of space group Pnma.", "The ground state's band edges weren't searched for again with spin–orbit coupling, so its gap with that may be too wide."]}, "run_times": {"this_property": ["HSE06 single point with band energies (40 atoms, 4 k-points, bands at 6 k-points, spin-polarised): 82 s on 32 vCPUs (AMD EPYC).", "r²SCAN+rVV10 single point with independent-particle optics (40 atoms, 54 k-points, 369 bands, k·p interpolation between the k-points, spin-polarised): 8.1 min on 16 vCPUs (AMD EPYC).", "r²SCAN+rVV10 single point with independent-particle optics (40 atoms, 54 k-points, 1 k-point for the optics, 80 empty bands, spin-polarised): 4.9 min on 16 vCPUs (AMD EPYC).", "Together these used 4.2 vCPU-hours."]}}